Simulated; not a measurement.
{"formula": "Rb4Y3PaSe8", "space_group": "R-3m", "property": "electric field gradients and quadrupole couplings", "method": {"name": "r²SCAN+rVV10", "program": "dft", "known_error": "In our tests on 74 crystals, none a known magnet or with a U, 83 quadrupole couplings lay typically 10% from the measured ones, but small ones can be far off, and in four salts with nearly degenerate d orbitals Fe's Mössbauer splittings were mostly 1.6 to 3 times too large."}, "notes": ["The gradients are for atoms at rest. Vzz is the tensor's principal value of largest size. A coupling is the size of eQVzz/h, for the isotope's tabulated quadrupole moment Q (Stone, IAEA, INDC(NDS)-0833, 2021). A site's number counts its element's sites in the structure's order.", "Spin–orbit coupling is left out, which can move the gradients at and beside Pa. In our tests it moved some heavy elements' by next to nothing, and Bi's in Bi₂Se₃ by over half.", "The remaining notes are on the crystal's structure and ground state.", "Few compounds of Pa have been made, so a missing competing phase is likelier than usual.", "A partly filled 5f shell has several states in r²SCAN, and a calculation can end in one that is up to 0.1 eV per atom above the lowest, with another gap and another ranking of the magnetic orders.", "r²SCAN+rVV10 can give a metal moments that are too large, or that the real one lacks, and can choose the wrong order."], "caution": "Some of these results are doubtful; see the notes after them.", "structure": {"cell": {"a": 8.43, "c": 23.728}, "sites": [["Rb", "3a", 0, 0, 0], ["Rb", "9e", 0.5, 0, 0], ["Y", "9d", 0.5, 0, 0.5], ["Pa", "3b", 0, 0, 0.5], ["Se", "6c", 0, 0, 0.2326], ["Se", "18h", 0.1654, 0.8346, 0.1]], "relaxed_in": "r²SCAN+rVV10", "starting_structure": "a calculated one from the Alexandria database"}, "values": {"sites": {"Rb1": {"Vzz_1e21_V_per_m2": -5.5, "asymmetry": 0.02, "Vzz_axis": "along c", "isotope": "87Rb", "quadrupole_coupling_size_MHz": 17.8, "highest_NQR_line_MHz": 8.89}, "Rb2": {"Vzz_1e21_V_per_m2": -5.22, "asymmetry": 0.02, "Vzz_axis": "along c", "isotope": "87Rb", "quadrupole_coupling_size_MHz": 16.8, "highest_NQR_line_MHz": 8.42}, "Y": {"Vzz_1e21_V_per_m2": 1.26, "asymmetry": 0.5}, "Pa": {"Vzz_1e21_V_per_m2": null}, "Se1": {"Vzz_1e21_V_per_m2": -0.37, "asymmetry": 0.07}, "Se2": {"Vzz_1e21_V_per_m2": -2.11, "asymmetry": 0.28}}}, "ground_state": {"method": "r²SCAN+rVV10", "program": "dft", "energy_above_hull_meV_per_atom": 20, "magnetic_order": "ferromagnetic", "kind_of_order_is_decided_in_this_method": false}, "notes_on_the_results": {"notes": ["In 10²¹ V/m², Vzz comes out as +9.22 (asymmetry 0.12) at Pa. That isn't given as a value, since the f shell may be partly filled, and this calculation can't be relied on for which of its orbitals are filled.", "At Y, Se1 and Se2, a coarser mesh of k-points may change the gradient by up to a quarter, or by 0.04 × 10²¹ V/m² where it is small.", "The gradients are those of the magnetic state, whose order, uneven filling of the orbitals or slight distortion can give a site a gradient or an asymmetry that the structure's symmetry forbids. Where it makes a site's atoms differ, the largest is given. Vzz runs from +1.17 to +1.26 at Y and from −2.11 to −1.98 at Se2. An NQR line leaves out the hyperfine field of that order, which would split it.", "The remaining notes are on the crystal's structure and ground state.", "The ground state's moments on protactinium are the spins alone, without the orbital moments that spin–orbit coupling brings. The real moments on protactinium, and their order, may be quite different, or they may vanish.", "The magnetic order is undecided, since an order that lay near or below parallel spins in rougher runs has no final run on this structure.", "The ground state's Fermi level lies about 0.5 eV above a gap of about 2.1 eV, with 2 electrons between them for every 16 atoms. r²SCAN puts the filled 5f levels of protactinium too high and the empty ones too low, which can close a gap, and then makes its magnetic order unreliable.", "Spin–orbit coupling takes the ground state's density of states at the Fermi level from 0.40 to 0.49 per eV per atom."]}, "run_times": {"this_property": ["r²SCAN+rVV10 single point with electric field gradients, 2 runs (32 atoms, spin-polarised): 4.6 min (60 k-points) and 12 min (120 k-points) on 16 vCPUs (Intel Xeon)."]}}